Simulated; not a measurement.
{"formula": "YCuSe2", "space_group": "C2/m", "property": "point defect", "of": {"defect": "Cu on Y's site"}, "method": {"name": "HSE06 supercell at one k-point, with the atoms held where r²SCAN left them after a search in PBEsol, and corrected for its size", "program": "VASP 6.6.1, with our DFT code for the band gap and the permittivities, and pydefect 0.10.1 for the correction"}, "notes": ["Charges from 0 to −4 were calculated, in a supercell of 48 atoms whose images lie 9.6 Å apart. There, at one mean-value k-point, away from Γ, VASP relaxed 16 defect structures with PBEsol, and then, with r²SCAN, the best at each charge that the defect held. A relaxation stops, often at its first step in the second functional, once it is predicted to gain under 4 meV more in the first or 8 meV in the second, and that gain is counted. One that runs out of steps may have up to 50 meV left. The size correction (after Kumagai and Oba) uses a static permittivity of 11.2 to 15.9 by axis.", "VASP then ran HSE06 on four of the defect's structures and on the perfect cell, with the atoms held. Those are the states that were stable in r²SCAN or might become so, with any other spin that lay lowest in PBEsol but that neither of the two could hold, and the hybrid hasn't tested any other charge. The valence-band top is the perfect cell's highest level, moved by r²SCAN's step from its k-point to the true top, and the gap of 2.0 eV is HSE06's by our DFT code.", "Where Cu has a partly filled d or f shell, its levels are less sure, since its structures and spins come from semilocal functionals, and a hybrid too can misplace such a shell.", "Only the nearest neighbours are listed, so longer bonds may be left out.", "The remaining notes are on the crystal's structure and ground state.", "r²SCAN puts Cu's and Ag's filled d levels too high, so such a compound's gap is typically 0.6 to 1.1 eV too narrow, and can close."], "caution": "Some of these results are doubtful; see the notes after them.", "values": {"host_band_gap_eV": 1.97, "stable_charges": [0, -1, -2], "further_charges_may_be_stable": true, "transition_levels": [{"charges": "0/-1", "above_valence_band_eV": null, "below_conduction_band_eV": null}, {"charges": "-1/-2", "above_valence_band_eV": 0.43, "below_conduction_band_eV": 1.54}]}, "structure": {"cell": {"a": 14.556, "b": 4.07, "c": 7.088, "beta": 117.98}, "sites": [["Y", "4i", 0.2496, 0, 0.255], ["Cu", "4i", 0.0642, 0, 0.4056], ["Se", "4i", 0.1267, 0, 0.7954], ["Se", "4i", 0.3805, 0, 0.7058]], "relaxed_in": "r²SCAN", "starting_structure": "a guess, made by putting other elements into another crystal's structure, and relaxing or resizing it with learned potentials"}, "ground_state": {"method": "r²SCAN", "program": "our DFT code", "energy_above_hull_meV_per_atom": 3, "magnetic_order": "none"}, "notes_on_the_results": {"notes": ["As the Fermi level rises through the gap, the defect's charge goes from 0 to −1, then −2. (0/−1) isn't settled: at a charge of 0, a further hole may well be held like the one before it, but this method can't show by how much. (−1/−2) lies 0.43 eV above the valence-band top and 1.54 eV below the conduction-band bottom. It isn't known whether the defect can turn positive.", "Counting from the valence-band top, the study from r²SCAN's energies, in the same gap, has (0/−1) not settled; (−1/−2) at 0.69 eV.", "At a charge of −2, it has 3 Se at 2.41 Å and 2 Cu at 2.53 Å, where Y had 6 Se at 2.85 to 2.89 Å and 3 Cu at 3.34 Å (of which 1 Cu is now 4.44 Å away and 3 Se are now 3.86 to 3.95 Å away), and lies 1.5 Å off the site. At a charge of −1, with one unpaired electron and 54% of the atoms' spin on one Cu and two Se, it has 3 Se at 2.36 to 2.40 Å and 2 Cu at 2.53 Å, where Y had 6 Se at 2.85 to 2.89 Å and 3 Cu at 3.34 Å (of which 1 Cu is now 4.42 Å away and 3 Se are now 3.82 to 3.91 Å away), and lies 1.4 Å off the site.", "In HSE06 some of the charge is in a band at a charge of 0, so that state is left out.", "These further numbers aren't settled. A state at a charge of 0 isn't counted, since some of the charge is in a band. If it is counted, then by HSE06's own states, at 0, −1 and −2, (0/−1) lies 0.06 eV above the valence-band top. The energy of so spread a hole depends on the cell. At its one k-point, the perfect crystal's highest filled level lies 0.22 eV below the valence-band top, and the hole gains up to 0.12 eV by exchange with itself."], "on_the_method": {"known_error": "This sort of defect wasn't checked systematically, but donors' levels deeper than 0.1 eV were 0.3 eV from measured ones on average, and anion vacancies' 0.5 eV."}}, "run_times": {"this_property": ["Our DFT code, r²SCAN single point (8 atoms, 48 k-points): 8 s on 4 vCPUs (Intel Xeon).", "Our DFT code, HSE06 single point with band energies (8 atoms, 108 k-points, bands at 2 k-points): 66 s on 16 vCPUs (AMD EPYC).", "Our DFT code, r²SCAN single point with band energies (8 atoms, 108 k-points, bands at 4 k-points): 11 s on 4 vCPUs (Intel Xeon).", "Our DFT code, r²SCAN DFPT Γ-point phonons, permittivity and Born charges with their ground state (8 atoms, 135 k-points, further k-points of its own for the field's response): 59 s on 16 vCPUs (AMD EPYC).", "pydefect, finite-size charge corrections, 23 runs: 2 to 4 s each on 4 vCPUs, summing to 54 s.", "Its runs, timed or not, include those on the perfect crystal, and the semilocal search for the defect's structures."]}}